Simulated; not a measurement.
{"formula": "YHf2Fe9", "space_group": "R-3m", "property": "electric field gradients and quadrupole couplings", "method": {"name": "r²SCAN", "program": "dft", "known_error": "In our tests on 74 crystals, none a known magnet or with a U, 83 quadrupole couplings lay typically 10% from the measured ones, but small ones can be far off, and in four salts with nearly degenerate d orbitals Fe's Mössbauer splittings were mostly 1.6 to 3 times too large."}, "notes": ["The gradients are for atoms at rest. Vzz is the tensor's principal value of largest size. A coupling is the size of eQVzz/h, for the isotope's tabulated quadrupole moment Q (Stone, IAEA, INDC(NDS)-0833, 2021). A site's number counts its element's sites in the structure's order.", "Spin–orbit coupling is left out, which can move the gradients at and beside Hf. In our tests it moved some heavy elements' by next to nothing, and Bi's in Bi₂Se₃ by over half.", "At Y, Fe1, Fe2 and Fe3, a coarser mesh of k-points may change the gradient by up to a quarter, or by 0.04 × 10²¹ V/m² where it is small.", "The gradients are those of the magnetic state, whose order, uneven filling of the orbitals or slight distortion can give a site a gradient or an asymmetry that the structure's symmetry forbids. Where it makes a site's atoms differ, the largest is given. An NQR line leaves out the hyperfine field of that order, which would split it.", "The remaining notes are on the crystal's structure and ground state.", "r²SCAN puts the magnetic metals Cr, Fe and Co too low in energy beside many of their compounds, so one that has been made can seem unstable, most of all where that element is among its competing phases.", "r²SCAN can give a metal moments that are too large, or that the real one lacks, and can choose the wrong order."], "structure": {"cell": {"a": 5.011, "c": 23.943}, "sites": [["Y", "3a", 0, 0, 0], ["Hf", "6c", 0, 0, 0.1432], ["Fe", "3b", 0, 0, 0.5], ["Fe", "6c", 0, 0, 0.333], ["Fe", "18h", 0.1656, 0.8344, 0.2487]], "relaxed_in": "r²SCAN", "starting_structure": "a calculated one from the Alexandria database"}, "values": {"sites": {"Y": {"Vzz_1e21_V_per_m2": 4.5, "asymmetry": 0.0}, "Hf": {"Vzz_1e21_V_per_m2": 4.45, "asymmetry": 0.0, "Vzz_axis": "along c", "isotope": "177Hf", "quadrupole_coupling_size_MHz": 363, "highest_NQR_line_MHz": 77.7}, "Fe1": {"Vzz_1e21_V_per_m2": -5.54, "asymmetry": 0.0}, "Fe2": {"Vzz_1e21_V_per_m2": -7.4, "asymmetry": 0.0}, "Fe3": {"Vzz_1e21_V_per_m2": -5.04, "asymmetry": 0.62}}}, "ground_state": {"method": "r²SCAN", "program": "dft", "energy_above_hull_meV_per_atom": 1, "magnetic_order": "ferrimagnetic"}, "run_times": {"this_property": ["r²SCAN single point with electric field gradients, 2 runs (12 atoms, spin-polarised): 34 s (500 k-points) and 68 s (1,323 k-points) on 16 vCPUs (AMD EPYC)."]}}